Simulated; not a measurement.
{"formula": "AmOI", "space_group": "P4/nmm", "property": "magnetic ground state among collinear orders", "method": {"name": "r²SCAN+rVV10", "program": "dft", "known_error": "On compounds of Ce, Yb and the actinides in our tests, it told rightly whether a magnet has a net moment or is an antiferromagnet in 29 of 41, and gave moments to 30 of 43 that have no magnetic order."}, "notes": ["The moments are spins alone, and a site's is that within a sphere whose radius is about 0.4 of its atom's shortest bond.", "The values with spin–orbit coupling rest on a further run, with no atom moved and the spins started along c. All the others leave it out.", "The polarisation is averaged over about 0.1 eV.", "Nearly all the compounds of Am from which the hull is built are copies of like elements' compounds, so a missing competing phase is likelier than usual.", "A partly filled 5f shell has several states in r²SCAN, and a calculation can end in one that is up to 0.1 eV per atom above the lowest, with another gap and another ranking of the magnetic orders. In our tests against measurement, r²SCAN bound trivalent americium too weakly, by about 0.8 eV for each Am atom, and tetravalent by 0.4. So it can make americium divalent where it really isn't.", "The moments on americium are the spins alone, without the orbital moment. In trivalent americium, the usual kind, the orbital moment cancels the spin, so americium may really have no moment.", "r²SCAN+rVV10 can give a metal moments that are too large, or that the real one lacks, and can choose the wrong order."], "caution": "Some of these results are doubtful; see the notes after them.", "values": {"magnetic_order": "ferromagnetic", "kind_of_order_is_decided_in_this_method": false, "net_moment_μB_per_formula_unit": 6.0, "magnetisation_T": 0.95, "site_moments_μB": {"Am": 5.43, "O": -0.07}, "spin_polarisation_at_fermi_level_percent": 100, "whole_band_gap_of_the_insulating_spin_eV": 3.42, "with_spin_orbit": {"sizes_of_spin_moments_μB": {"Am": 5.24}, "net_spin_moment_μB_per_formula_unit": 5.84}, "without_it_on_the_same_k_points": {"sizes_of_spin_moments_μB": {"Am": 5.43}, "net_spin_moment_μB_per_formula_unit": 6.0}, "list_of_orders": [{"order": "parallel spins", "energy_meV_per_magnetic_atom": 0}, {"order": "spins opposed in none of the Am–Am pairs at 3.69 Å, none at 4.00 Å and all at 7.44 Å", "energy_meV_per_magnetic_atom": 0.4}, {"order": "spins opposed in 1/4 of the Am–Am pairs at 3.69 Å, half at 4.00 Å and 1/4 at 7.44 Å", "energy_meV_per_magnetic_atom": 15.3}, {"order": "spins opposed in half of the Am–Am pairs at 3.69 Å, half at 4.00 Å and half at 7.44 Å", "energy_meV_per_magnetic_atom": 16.2}, {"order": "spins opposed in all of the Am–Am pairs at 3.69 Å, none at 4.00 Å and none at 7.44 Å", "energy_meV_per_magnetic_atom": 16.4}]}, "structure": {"origin_choice": 2, "cell": {"a": 3.998, "c": 9.257}, "sites": [["Am", "2c", 0.25, 0.25, 0.1282], ["O", "2a", 0.75, 0.25, 0], ["I", "2c", 0.25, 0.25, 0.6696]], "relaxed_in": "r²SCAN+rVV10", "starting_structure": "a guess, made by putting other elements into another crystal's structure, with its cell estimated from like compounds, by learned potentials and a fit to DFT's volumes"}, "ground_state": {"method": "r²SCAN+rVV10", "program": "dft", "energy_above_hull_meV_per_atom": 0}, "notes_on_the_results": {"notes": ["By their coarse meshes of k-points, the list's energies can be several meV off.", "The magnetic order is undecided, since the lowest states are too close to rank with confidence. One of them has opposed spins and no net moment, and the values are for another.", "This is the lowest state found from seven collinear starts. The list's distances and energies, per Am, are from rougher runs with fewer k-points, on the structure relaxed from parallel spins. With the full k-points, and relaxed only where that promised a gain, the best other state lies 0.4 meV per Am higher. The list leaves out further states, from +16.6 up.", "It is a half-metal, with its gap in the minority spin. r²SCAN puts the filled 5f levels of americium too high and the empty ones too low, which can close a gap, and then makes its magnetic order and spin polarisation unreliable. Such salts are usually insulators, so the real crystal may well have a gap.", "Spin–orbit coupling takes the ground state's density of states at the Fermi level from 0.30 to 0.98 per eV per atom. So large a change may come from a sharp peak, and is then unreliable."]}}